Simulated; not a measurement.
{"formula": "CaPb2SnSe4", "space_group": "P2/m", "property": "Mössbauer parameters", "of": {"nucleus": "119Sn"}, "method": {"name": "r²SCAN+rVV10", "program": "dft", "known_error": "In our tests its isomer shifts missed 27 measured ones by 0.12 mm/s on average, and its splittings were typically a quarter off, and too large for tin(II)."}, "notes": ["The parameters are for atoms at rest. Velocities are for the γ ray of 23.87 keV. The splitting has the sign of eQVzz, for the excited level's tabulated quadrupole moment Q of −132 mb (Stone, IAEA, INDC(NDS)-0833, 2021).", "The isomer shift is against CaSnO₃ or SnO₂, from the density at the nucleus by a straight line that is fitted to the measured shifts of 27 sites. How well it ranks similar crystals hasn't been tested.", "Spin–orbit coupling is left out, which can move the gradients at and beside Pb and Sn. In our tests it moved some heavy elements' by next to nothing, and Bi's in Bi₂Se₃ by over half.", "The remaining notes are on the crystal's structure and ground state.", "Without spin–orbit coupling, the gap in r²SCAN+rVV10 of a compound of Pb, Bi or Po can be far wider than the real one, as it is in PbTe and Bi₂Te₃.", "With spin–orbit coupling a gap in r²SCAN+rVV10 is usually too narrow, so it needn't be nearer the real one than the gap without."], "values": {"sites": {"Sn": {"isomer_shift_mm_per_s": 3.79, "quadrupole_splitting_mm_per_s": -0.05, "Vzz_1e21_V_per_m2": 0.63, "asymmetry": 0.14, "Vzz_axis": "at 26° to its shortest bond (to Se)"}}}, "structure": {"cell": {"a": 7.42, "b": 4.27, "c": 7.425, "beta": 109.33}, "sites": [["Ca", "1a", 0, 0, 0], ["Pb", "1e", 0.5, 0.5, 0], ["Pb", "1g", 0.5, 0, 0.5], ["Sn", "1f", 0, 0.5, 0.5], ["Se", "2m", 0.2396, 0, 0.7491], ["Se", "2n", 0.2377, 0.5, 0.2437]], "relaxed_in": "r²SCAN+rVV10", "starting_structure": "a calculated one from the Alexandria database"}, "ground_state": {"method": "r²SCAN+rVV10", "program": "dft", "energy_above_hull_meV_per_atom": 26, "magnetic_order": "none"}, "notes_on_the_results": {"notes": ["By Löwdin's projections, Sn's valence shell holds 1.89 s and 1.70 p electrons, of which the p orbital along the axis of Vzz holds 0.57 electrons, and the two across it 0.57 each on average. These counts move charge from anions to cations, so they compare only between sites with like neighbours, and to about 0.03 electron. In our tests an imbalance of under 0.2 electron followed the gradient poorly. In a few test crystals an s electron was worth about +3.6 mm/s of shift, and a p electron −0.4."]}, "run_times": {"this_property": ["r²SCAN+rVV10 single point with electric field gradients (8 atoms, 168 k-points): 29 s on 4 vCPUs (Intel Xeon).", "r²SCAN+rVV10 single point (8 atoms, 168 k-points): 38 s on 4 vCPUs (Intel Xeon).", "Together these used 4.5 vCPU-minutes."]}}